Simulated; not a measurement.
{"formula": "TiMoTe3F", "space_group": "P3m1", "property": "band gap", "method": {"name": "HSE06, without phonons or spin–orbit coupling, but for the values that name the coupling", "program": "dft", "known_error": "In our tests on 44 magnetic insulators of 3d metals, HSE06 missed the measured gap, mostly an edge of absorption, by 0.7 eV on average, and was usually too wide."}, "notes": ["The least direct gap is taken within one spin.", "HSE06 can hold up moments and open a false gap in a compound that is really a metal, as many with one d electron or a mixed valence are.", "That is with the moments along c, and is only an estimate, since a magnet's band edges may be other states in the two methods.", "The remaining notes are on the crystal's structure and ground state.", "r²SCAN+rVV10 can choose the wrong magnetic order, or give one to a crystal that really has none."], "caution": "The crystal's structure or ground state is in some doubt; see the notes after the results.", "structure": {"cell": {"a": 3.475, "c": 12.886}, "sites": [["Ti", "1a", 0, 0, 0], ["Mo", "1b", "1/3", "2/3", 0.4371], ["Te", "1a", 0, 0, 0.2966], ["Te", "1a", 0, 0, 0.5787], ["Te", "1b", "1/3", "2/3", 0.8548], ["F", "1b", "1/3", "2/3", 0.0824]], "relaxed_in": "r²SCAN+rVV10", "starting_structure": "a calculated one, made by putting other elements into a structure from the Materials Project or the Crystallography Open Database and relaxing it with the learned potential PET-OMat"}, "values": {"band_gap_eV": 0.83, "gap_type": "between opposite spins", "valence_top_at": "Γ", "conduction_bottom_at": "H", "least_direct_gap_eV": 1.47, "least_direct_gap_at": "H", "band_gap_with_spin_orbit_eV": 0.71, "sizes_of_the_largest_moments_within_atomic_spheres_μB": {"Ti": 0.81, "Te": 0.16}}, "ground_state": {"method": "r²SCAN+rVV10", "program": "dft", "energy_above_hull_meV_per_atom": 229, "band_gap_eV": 0.43, "band_gap_with_spin_orbit_eV": 0.31, "magnetic_order": "ferromagnetic", "kind_of_order_is_decided_in_this_method": false}, "notes_on_the_results": {"notes": ["The valence top is in the minority spin, and the conduction bottom in the other.", "The gap with spin–orbit coupling is HSE06's, less the 0.12 eV that the coupling takes from the gap in r²SCAN+rVV10 on this structure.", "The remaining notes are on the crystal's structure and ground state.", "The crystal's relaxation moved far from the starting structure.", "The magnetic order is undecided, since the lowest states are too close to rank with confidence."]}, "run_times": {"this_property": ["HSE06 single point with band energies (6 atoms, 72 k-points, bands at 4 k-points, spin-polarised): 49 s on 16 vCPUs (AMD EPYC).", "PBEsol+U single point, 2 runs (6 atoms, 36 k-points, spin-polarised): 9 to 15 s each on 4 vCPUs (AMD EPYC).", "PBEsol+U search for the lowest filling of the orbitals (6 atoms, 36 k-points, spin-polarised, light settings): 1.7 min on 4 vCPUs (AMD EPYC).", "PBEsol+U single point, 2 runs (6 atoms, 36 k-points, spin-polarised): 10 to 14 s each on 4 vCPUs (AMD EPYC).", "HSE06 single point with band energies (6 atoms, 72 k-points, bands at 4 k-points, spin-polarised): 2.6 min on 16 vCPUs (AMD EPYC).", "Together these used 66 vCPU-minutes."]}}